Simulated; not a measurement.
{"formula": "MgCo4B4", "space_group": "P4_2/nmc", "property": "optical response and colour of a metal", "method": {"name": "r²SCAN", "program": "dft", "known_error": "In our tests on 21 metals, its reflectance near 633 nm missed the measured one by 4 percentage points in the median, but by 19 to 28 in copper, TiN and AuAl₂, and in an earlier test by 38 in VN."}, "notes": ["The spectrum is that of independent particles, without local fields or spin–orbit coupling. The free electrons' damping isn't calculated, but taken as 0.1 eV. The transitions between bands are smeared by 0.1 eV, and their lifetimes, which would smooth peaks and dips, are left out.", "A reflectance is a flat surface's at normal incidence, and the colour is that of its mirror reflection in daylight. They and ε are means over polarisations. The film is free-standing and has that mean ε, and the sunlight is AM1.5G. The sphere is far smaller than the wavelength, and a value for a range is a mean over photon energy.", "The lowest plasmon is taken as the first energy at which ε₁ rises through zero with an ε₂ under 2, or under 5 if that zero is sharp. The strongest peak of energy loss can lie far higher. Over 8 eV ε₁ often grazes zero, so the plasmon can be many eV wide, and another zero could have counted. Its energy hasn't been tested against measurement.", "The remaining notes are on the crystal's structure and ground state.", "r²SCAN puts the magnetic metals Cr, Fe and Co too low in energy beside many of their compounds, so one that has been made can seem unstable, most of all where that element is among its competing phases."], "structure": {"origin_choice": 2, "cell": {"a": 4.931, "c": 6.65}, "sites": [["Mg", "2a", 0.75, 0.25, 0.75], ["Co", "8g", 0.25, 0.5054, 0.6069], ["B", "8g", 0.25, 0.0714, 0.9044]], "relaxed_in": "r²SCAN", "starting_structure": "a calculated one from the Alexandria database"}, "values": {"unscreened_plasma_energy_of_free_electrons_eV": 3.19, "polarisation_of_plasmon_and_onset": "none, as they are those of the mean ε", "lowest_plasmon_eV": 21.07, "interband_onset_eV": null, "reflectance_percent": {"450 nm": 57, "550 nm": 56, "633 nm": 58, "650 nm": 58}, "permittivity_at_633_nm": {"ε1": -0.14, "ε2": 25}, "interband_ε2": {"0.5 eV": 49, "0.75 eV": 32, "1 eV": 27, "1.25 eV": 29, "1.5 eV": 31, "2 eV": 24, "3 eV": 12, "5 eV": 8.2}, "plasmonic_quality_−ε1/ε2_at_633_nm": 0.01, "colour_CIELAB": {"L*": 80, "a*": 0, "b*": 0, "C*": 0}, "sunlight_absorbed_by_an_opaque_piece_percent": 43, "daylight_through_a_10_nm_film_percent": 20, "width_of_hyperbolic_range_eV": 0.0, "absorption_of_a_small_sphere_in_water_um2_per_um3": {"400 to 700 nm": 15, "700 to 1350 nm": 4.2}, "mean_interband_ε2_from_800_to_2500_nm": 32}, "ground_state": {"method": "r²SCAN", "program": "dft", "energy_above_hull_meV_per_atom": 48, "magnetic_order": "none"}, "notes_on_the_results": {"notes": ["The mean ε₁ first rises through zero at 0.77 eV, but with an ε₂ of 34 that is too damped to count as a plasmon. The lowest zero that is sharp, or has little loss, is the plasmon at 21.07 eV.", "Up to 8 eV, the mean ε₂ of the transitions between bands has a local peak of 9.1 at 4.7 eV. It is already over 1 at 0.3 eV, the lowest energy that is looked at, so no onset is given. A clear window, in which it stays under 1 just above the plasmon, is looked for only where the plasmon lies under 5 eV.", "At 633 nm, by axis, ε is −2.2 + 23i across c and 3.9 + 29i along c.", "Between 0.5 and 5 eV, a small sphere of it in water absorbs with its most prominent peak at 3.76 eV, where its cross-section for each volume is 44 μm² per μm³ and ε is −0.84 + 7.6i for the polarisation that absorbs most. The sphere's plasmon needs ε₁ near −3.5 and a small ε₂.", "From 4.69 eV to 5.73 eV, ε₁ is negative for one polarisation and positive for another, and that is the widest of several such stretches. But to count as hyperbolic it has to be larger in size than ε₂ in both, and no such range is 0.05 eV wide. Within that stretch it comes nearest at 5.44 eV, where ε is 1.4 + 7.4i across c and −1.4 + 7.3i along c."]}, "run_times": {"this_property": ["r²SCAN single point with independent-particle optics (18 atoms, 392 k-points, 196-point k-mesh for the optics, 189 bands, k·p interpolation between the k-points): 95 s on 4 vCPUs (AMD EPYC)."]}}